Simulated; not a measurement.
{"material": "amorphous HfAl₂O₅", "defect": "interstitial Ca", "method": "These results are calculated by density functional theory, in the hybrid HSE06 unless a key names another functional. The film is modelled by 6 periodic cells, with no surface, which were chosen from 8 for a low energy and a wide gap. First the learned potential PET-MAD-S 1.6 quenched them from the melt at about 70 K/ps, with springs to keep hot anions from pairing. r²SCAN then aged each by keeping whichever of over 100 local disturbances lowered it, and r²SCAN+rVV10 relaxed it to zero stress. Plain r²SCAN then relaxed its atoms once more. Each site is a random hollow of a cell. The film only relaxes about the defect, and isn't melted or annealed with it, so an impurity that was there during growth may be bonded otherwise. The search can move the defect by a bond or more, and to another place at each charge. Our plane-wave PAW DFT code relaxed each charge at fixed volume and spin, first in r²SCAN (500 eV) from distorted starts and from the neighbouring charges' structures, and then in HSE06 (450 eV) from the best of those, at the k-point (¼, ¼, ¼), with Γ too for the band edges. Spin–orbit coupling and zero-point motion are left out. Charged cells have Kumagai and Oba's correction, and vertical levels that of Gake et al., both in our own code, with the film's dielectric constants from perturbation theory in r²SCAN, at Γ in one to three of its cells. A carrier that is trapped away from the defect gets a point charge of its own, even in a neutral cell. Where such a neutral has one pair and no spin, the defect's point charge is shifted by the dipole of the ions' moves. With a distant carrier the correction is rough, and can be off by more than the error stated below.", "known_error": "In our tests, mostly on vacancies, H and main-group guests in oxides and nitrides, a site's thermodynamic level in HSE06 moved by 0.05 eV in VASP at the same structures (root mean square), by 0.2 in a cell four times as large, and by 0.2 with 60% more starts, which moved a mean of six sites by 0.1. Most hardly moved, and a few by 1 eV or more. Those starts moved HSE06's vertical levels by 0.4 eV, and formation energies in both HSE06 and r²SCAN by 0.2, apart from two sites in Si₃N₄. Where we compared them, HSE06's gaps of such cells lay from about 1.5 eV under measured ones (SiO₂ and AlN) to about 1 over (Nb₂O₅), so whether a level near an edge is in a real film's gap isn't settled.", "check_against_measurements": "In HSE06, eleven vertical levels in amorphous oxides were 0.9 eV from measured absorption, photoemission and detrapping energies (root mean square), which misses our bar of 0.6, though an absorption also has the attraction that these leave out. The error in a change was 1.2 eV, against 2.1 for predicting none. HSE06's thermodynamic levels in two silicate glasses failed against redox potentials in melts: under 80% of pairs were in order, and changes were worse than predicting none. A melt compensates each charge and these cells don't, and the errors follow the defect's charge, by about 1 eV for each unit.", "definitions": "A level is the Fermi level at which two relaxed charges are equal in energy, whatever barrier lies between them. A vertical level keeps the atoms of its first charge, and has no attraction between electron and hole. Each method's edges are its own highest filled and lowest empty levels of the same cell with nothing added. They can be tail states, and they and the film's own traps can lie on the miscoordinated atoms that a fast quench leaves. U is the level at which a charge gains an electron less that at which it loses one. It is given only at sites where every carrier is on or beside the defect, and the spin on the Ca changes in both steps with no bond between anions made or broken, so its mean needn't be the difference of the mean levels. A carrier counts as spread if under about half of it lies in a sphere of 15 atoms' volume. So small a cell can't hold a shallow, hydrogen-like state. A state with no unpaired electron is spin-restricted. Each method has its own state of each charge, which is the lowest that it found before any correction, except that one with a spread carrier has to be 0.7 eV lower to count, and one with a carrier trapped elsewhere 0.5 eV. Charges that weren't tried can be lower, as the film itself can trap further carriers. A bond is any contact within 0.45 Å of the covalent radii's sum that no third atom bridges at over 80°. But two cations, or two anions, that have two N or O neighbours in common count as bonded only if they share a filled orbital near the gap. Formation energies have the Fermi level at the method's own valence edge, and exchange atoms with fcc Ca. They leave out what the glass itself gained, where undoing the defect shows a gain. If the Ca held all the change, its formal valence would be the charge.", "charges_tried": ["+2", "+1", "0"], "sites": 6, "levels": [{"charges": "+2/+1", "above_valence_edge_in_hse06_ev": {"mean": 4.81, "standard_deviation": 0.27, "sites": 6}, "below_conduction_edge_in_hse06_ev": {"mean": 0.92, "standard_deviation": 0.23, "sites": 6}, "above_valence_edge_by_site_in_hse06_ev": [4.91, 4.97, 4.58, 4.47, 5.2, 4.75], "above_valence_edge_where_all_carriers_are_on_or_beside_the_defect_in_hse06_ev": {"mean": 4.83, "standard_deviation": 0.12, "sites": 2}, "above_valence_edge_in_r2scan_ev": {"mean": 3.92, "standard_deviation": 0.26, "sites": 6}, "notes_on_hse06": ["At 4 of the 6 sites a carrier lies mainly on the film's atoms beyond the defect's first neighbours at charge +1, in a trap that the film has anyway or that the defect made."]}, {"charges": "+1/0", "above_valence_edge_in_hse06_ev": {"mean": 4.74, "standard_deviation": 0.3, "sites": 6}, "below_conduction_edge_in_hse06_ev": {"mean": 0.99, "standard_deviation": 0.38, "sites": 6}, "above_valence_edge_by_site_in_hse06_ev": [4.89, 4.19, 5.03, 4.87, 4.85, 4.61], "above_valence_edge_where_all_carriers_are_on_or_beside_the_defect_in_hse06_ev": {"mean": 4.75, "standard_deviation": 0.2, "sites": 2}, "above_valence_edge_in_r2scan_ev": {"mean": 3.96, "standard_deviation": 0.26, "sites": 6}, "notes_on_hse06": ["At 3 of the 6 sites a carrier lies mainly on the film's atoms beyond the defect's first neighbours at charge +1 and 0, in a trap that the film has anyway or that the defect made.", "At 1 of the 6 sites a carrier lies mainly on the film's atoms beyond the defect's first neighbours at charge +1, in a trap that the film has anyway or that the defect made."]}, {"charges": "+2/0", "above_valence_edge_in_hse06_ev": {"mean": 4.78, "standard_deviation": 0.16, "sites": 6}, "below_conduction_edge_in_hse06_ev": {"mean": 0.95, "standard_deviation": 0.21, "sites": 6}, "above_valence_edge_by_site_in_hse06_ev": [4.9, 4.58, 4.8, 4.67, 5.02, 4.68], "above_valence_edge_where_all_carriers_are_on_or_beside_the_defect_in_hse06_ev": {"mean": 4.72, "standard_deviation": 0.16, "sites": 3}, "above_valence_edge_in_r2scan_ev": {"mean": 3.94, "standard_deviation": 0.14, "sites": 6}, "notes_on_hse06": ["At 3 of the 6 sites a carrier lies mainly on the film's atoms beyond the defect's first neighbours at charge 0, in a trap that the film has anyway or that the defect made."]}], "vertical_levels": [{"from_charge": "+1", "to_charge": "+2", "above_valence_edge_in_hse06_ev": {"mean": 3.1, "sites": 1}, "below_conduction_edge_in_hse06_ev": {"mean": 2.88, "sites": 1}, "above_valence_edge_by_site_in_hse06_ev": [3.1, null, null, null, null, null], "notes_on_hse06": ["At 5 of the 6 sites there is no value, as a carrier lay away from the defect, the orbital nearest the gap wasn't the defect's, the changed state wasn't found on it, or a calculation failed. Any mean leaves such sites out."]}, {"from_charge": "0", "to_charge": "+1", "above_valence_edge_in_hse06_ev": {"mean": 2.92, "standard_deviation": 0.6, "sites": 2}, "below_conduction_edge_in_hse06_ev": {"mean": 3.02, "standard_deviation": 0.54, "sites": 2}, "above_valence_edge_by_site_in_hse06_ev": [3.34, 2.49, null, null, null, null], "notes_on_hse06": ["At 4 of the 6 sites there is no value, as a carrier lay away from the defect, the orbital nearest the gap wasn't the defect's, the changed state wasn't found on it, or a calculation failed. Any mean leaves such sites out."]}], "u_by_charge_in_hse06_ev": {"+1": {"mean": -0.08, "standard_deviation": 0.08, "sites": 2}}, "states_in_hse06": [{"charge": "+2", "sites_where_it_is_the_lowest_of_the_charges_tried_somewhere_in_the_gap": 6, "sites_by_unpaired_electrons": {"0": 6}, "bonds_of_the_added_Ca": {"O": {"mean_number": 7.7, "mean_length_angstrom": 2.4}}, "formation_energy_in_r2scan_ev": {"mean": -6.52, "standard_deviation": 1.07, "sites": 6}}, {"charge": "+1", "sites_by_where_its_carriers_lie": {"some trapped elsewhere in the film": 4, "on or beside the defect": 2}, "sites_where_it_is_the_lowest_of_the_charges_tried_somewhere_in_the_gap": 2, "sites_by_unpaired_electrons": {"1": 6}, "sites_by_element_with_most_spin": {"Hf": 5, "Ca": 1}, "the_guests_spin_and_bonds_are_of": "the 2 of these sites with no carrier elsewhere", "spin_on_the_added_Ca_where_the_state_has_unpaired_electrons": {"mean": 0.17, "standard_deviation": 0.01, "sites": 2}, "bonds_of_the_added_Ca": {"O": {"mean_number": 6.5, "mean_length_angstrom": 2.38}, "Hf": {"mean_number": 0.5, "mean_length_angstrom": 3.01}}, "formation_energy_in_r2scan_ev": {"mean": -2.59, "standard_deviation": 0.89, "sites": 6}}, {"charge": "0", "sites_by_where_its_carriers_lie": {"on or beside the defect": 3, "some trapped elsewhere in the film": 3}, "sites_where_it_is_the_lowest_of_the_charges_tried_somewhere_in_the_gap": 6, "sites_by_unpaired_electrons": {"0": 6}, "the_guests_spin_and_bonds_are_of": "the 3 of these sites with no carrier elsewhere", "bonds_of_the_added_Ca": {"O": {"mean_number": 6.0, "mean_length_angstrom": 2.36}, "Hf": {"mean_number": 0.3, "mean_length_angstrom": 3.05}, "Al": {"mean_number": 0.3, "mean_length_angstrom": 3.28}}, "formation_energy_in_r2scan_ev": {"mean": 1.36, "standard_deviation": 1.07, "sites": 6}}], "film": {"cells": 6, "atoms_in_a_cell": {"Al": 28, "Hf": 14, "O": 70}, "atoms_of_all_its_cells_by_number_of_bonds_in_r2scan": {"Al": {"4": 67, "5": 84, "6": 17}, "Hf": {"5": 4, "6": 35, "7": 39, "8": 6}, "O": {"2": 12, "3": 315, "4": 93}}, "density_in_r2scan_rvv10_g_per_cm3": 5.79, "static_dielectric_constant_in_r2scan": 13.41, "electronic_dielectric_constant_in_r2scan": 3.41, "gap_in_hse06_ev": 5.73, "gap_in_r2scan_ev": 4.59, "cells_found_to_trap_one_hole_stably_with_nothing_added_in_hse06": "6 of 6", "level_of_that_hole_above_valence_edge_in_hse06_ev": {"mean": 0.83, "standard_deviation": 0.22, "sites": 6}, "cells_found_to_trap_one_electron_stably_with_nothing_added_in_hse06": "6 of 6", "level_of_that_electron_above_valence_edge_in_hse06_ev": {"mean": 5.22, "standard_deviation": 0.3, "sites": 6}}, "run_times": ["a batch of r²SCAN relaxations in our DFT code, 93 runs (112 to 113 atoms): 14 to 1,487 s each on 16 vCPUs (AMD EPYC).", "a batch of r²SCAN single points in our DFT code, 6 runs (112 atoms): 10 to 14 s each on 16 vCPUs (AMD EPYC).", "a batch of HSE06 relaxations in our DFT code, 30 runs (112 to 113 atoms): 98 to 1,231 s each on 16 vCPUs (AMD EPYC).", "a batch of HSE06 single points in our DFT code, 9 runs (112 to 113 atoms): 27 to 265 s each on 16 vCPUs (AMD EPYC)."]}